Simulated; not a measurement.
{"formula": "Nb2RuB2", "space_group": "P4/mnc", "property": "barrier to an atom's migration", "of": {"atom": "B", "mechanism": "vacancy", "path": "the easiest"}, "method": {"name": "r²SCAN in a supercell, on paths from nudged elastic bands in the learned potential PET-MAD", "program": "The DFT code, with UPET 0.3.1 and ASE 3.30 for the paths", "known_error": ""}, "notes": ["The barrier is the least energy, above the lowest form of one isolated vacancy, at which the hops that were found join into an endless path. The energy to make the vacancy, its binding to other defects, and zero-point motion are left out.", "The supercell has 80 atoms and repeats every 10.8 Å, with the crystal's lattice held. The vacancy is neutral, since the crystal is a metal.", "The potential's own figures and the size corrections come from structures that the learned potential PET-MAD relaxed and DFT didn't. The potential was trained on r²SCAN.", "Each energy has its own size correction, for the strain between the defect and its periodic copies, which the potential finds in a cell of 320 atoms.", "The search follows a limited number of forms and hops, and can miss a lower path.", "Fixed settings of the search for hops, unless a run says otherwise: BFGS relaxes the defect's forms to 0.015 eV/Å or for 150 steps, whichever comes first. Each hop is first relaxed halfway along, in up to 5 of the roomiest ways past the atoms in between. Only hops that may bear on a barrier, and a few more, get a band, by one of those ways. Another way gets one only if its middle lies below that band's top, so a lower way can be missed. A band starts with 5 to 9 images between its ends, and has springs of 1 eV/Å² and the improved tangent. FIRE moves it to 0.3 eV/Å or for 25 steps, and then, with its top image climbing and looser limits for the others, to 0.04 eV/Å or for 80 steps. A band that passes a resting place is split there. A top image that hasn't settled is then moved on its own, by BFGS. A hop is given up if its ends relax to other places, if over 0.12 eV/Å is left on its top image, or if an atom jumps over 2.2 Å between images. In a larger cell BFGS relaxes each form and saddle to 0.01 eV/Å or for 110 steps, with a saddle kept from moving along its unstable mode, or along its band if none is found. It counts as lost there if its fastest atom's distance to one of its 4 nearest neighbours changes by over 0.3 Å. Any band still running 120 minutes into the search is stopped, and so is any relaxation at 180 minutes.", "Fixed settings of the denser bands in PET-MAD: up to 12 hops that still have no saddle, and may decide the easiest path or the barrier that was asked for, get such bands from two starts, and keep the lower. Those have 7 to 35 images between their ends, whatever number the run has set, and springs of 5 eV/Å². FIRE moves them whole for up to 250 steps, and only then do their top images climb, by BFGS. They are given up 220 minutes into the search, and in this potential the search's other two limits on time are 180 minutes longer than usual.", "Fixed settings of DFT's correction of a hop: it takes up to 10 quasi-Newton steps, which start from the potential's force constants and move no atom over 0.2 Å. They end once the next is predicted to change the energy by under 0.02 eV, or 0.06 after the last that is allowed, and that change is added. A saddle whose first forces reach 0.15 eV/Å (rms) is also tested by a step off it, if any step is left."], "caution": "Some of these results are doubtful; see the notes after them.", "values": {"barrier_eV": 4.07, "path_crosses_the_crystal": "in the ab plane", "hops_calculated_in_DFT": [{"between": "two B sites", "length_Å": 3.37, "direction": "along ⟨210⟩", "saddle_above_the_lowest_form_eV": 4.07}, {"between": "two B sites", "length_Å": 3.41, "direction": "along c", "saddle_above_the_lowest_form_eV": 4.58}], "neighbours_of_the_moving_atom": {"at_the_limiting_saddle": "1 B at 1.77 Å, 2 Nb at 2.05 Å and 2 Ru at 2.06 to 2.38 Å", "nearest_other_atom_there": "Nb at 3.27 Å", "nearest_B_there_had_they_not_moved": "1.90 Å", "nearest_B_when_it_is_on_its_lattice_site": "1 at 1.87 Å"}, "size_correction_in_the_barrier_eV": -0.01, "by_the_learned_potential_alone": {"barrier_eV": 4.14, "energies_along_the_limiting_hop_without_size_correction_eV": [0.0, 0.64, 2.23, 3.61, 4.14, 3.54, 2.14, 0.7, 0.02], "limiting_hop_bows_by_Å": 0.3}}, "structure": {"cell": {"a": 5.899, "c": 6.811}, "sites": [["Nb", "8h", 0.1667, 0.313, 0], ["Ru", "4e", 0, 0, 0.2792], ["B", "8g", 0.1122, 0.6122, 0.25]], "relaxed_in": "r²SCAN", "starting_structure": "a calculated one from the Open Quantum Materials Database"}, "ground_state": {"method": "r²SCAN", "program": "dft", "energy_above_hull_meV_per_atom": 33, "magnetic_order": "none"}, "notes_on_the_results": {"notes": ["On the potential's vacancy and saddle, r²SCAN found forces of 0.13 eV/Å (rms). Relaxing them in r²SCAN moved atoms by up to 0.05 Å. That took 1 step for the vacancy and 1 step for the saddle.", "Of 7 candidate hops, the potential has a finished band for 6. The search dropped 1 of the 7 beforehand, for lying over about 5 eV halfway or for sliding to another resting place. With no correction for the cell's size, it has the limiting hop's top at 4.14 eV. The lowest hops that this calculation left to the potential are one of 1.87 Å along ⟨110⟩, with its top at 1.51 eV; one of 4.79 Å along ⟨212⟩, at 5.41 eV; one of 4.76 Å in the ab plane, at 5.50 eV.", "Joining hops into one network in all three directions takes 4.58 eV, by a calculation that rests partly on structures which only the potential relaxed.", "The potential's own barrier is rough, as any over 3 eV is, since a potential learns few cells that are so squeezed.", "In the supercell the potential has 4.14 eV for the saddle that limits its own easiest path, and on the same structures, with no atom moved, a second potential, PET-OMat, has 4.12 eV."]}, "run_times": {"this_property": ["The learned potential PET-MAD, relaxations and nudged elastic bands for a vacancy's hops, then single points of the smaller cell in PET-OMat (79 atoms, at least 6 paths, minima and saddles relaxed again with 319 atoms): 99 min on 16 vCPUs (AMD EPYC).", "The learned potential PET-MAD, finite-difference Hessian to precondition DFT's steps, 3 runs (79 atoms): 99 s to 1.9 min each on 4 vCPUs (AMD EPYC), summing to 5.2 min.", "r²SCAN single point, 8 runs (79 atoms, 75 k-points): 97 s to 2.8 min each on 16 vCPUs (AMD EPYC), summing to 19 min.", "Together these used 32 vCPU-hours."]}}